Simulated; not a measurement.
{"formula": "CaMgB14", "space_group": "Imma", "property": "point defect", "of": {"defect": "Al on B's site", "site": ["B", "16j", 0.158, 0.0599, 0.8392]}, "method": {"name": "r²SCAN supercell at one k-point, searched from several starting structures in PBEsol, corrected for its size, and set against HSE06's band edges", "program": "VASP 6.6.1, with our DFT code for the band edges and the permittivity, and pydefect 0.10.1 for the correction"}, "notes": ["The remaining notes are on the crystal's structure and ground state.", "The gap in r²SCAN is typically 20 to 30% too narrow, by our tests."], "caution": "Some of these results are doubtful; see the notes after them.", "structure": {"cell": {"a": 5.929, "b": 10.632, "c": 8.256}, "sites": [["Ca", "4e", 0, 0.25, 0.6395], ["Mg", "4c", 0.25, 0.25, 0.25], ["B", "8h", 0, 0.0829, 0.1716], ["B", "8h", 0, 0.1374, 0.3763], ["B", "8h", 0, 0.1654, 0.973], ["B", "16j", 0.158, 0.0599, 0.8392], ["B", "16j", 0.2482, 0.0772, 0.0455]], "relaxed_in": "r²SCAN", "starting_structure": "a calculated one from the Alexandria database"}, "values": {"host_band_gap_eV": 1.77, "stable_charges": [1, 0], "transition_levels": [{"charges": "+1/0", "above_valence_band_eV": 0.47, "below_conduction_band_eV": 1.3}], "formation_energy_with_fermi_level_at_valence_band_top_eV": {"+2": 4.07, "+1": 3.42, "0": 3.89}, "formation_energy_with_fermi_level_in_mid_gap_eV": 3.89, "growth_for_these_energies": {"favours_the_defect": "most", "chemical_potentials_from_elements_at_0_K_eV": {"Al": -0.96, "B": -0.01}, "in_equilibrium_with": ["the phases into which the crystal would decompose, in its place", "solid Mg₂B₂₅ (structure by analogy)", "solid MgB₇ from the Materials Project", "solid MgAl₂B₂₈ from the Materials Project"]}, "unpaired_electrons": {"+1": 1, "0": 0}, "capture_of_a_carrier": {"charge_before": 1, "captures": "electron", "zero_phonon_line_eV": 1.3, "relaxation_energy_eV": 0.36, "mean_phonon_energy_meV": 65, "huang_rhys_factor": 5.5, "classical_barrier_to_nonradiative_capture_eV": 0.62, "emission_peak_if_radiative_eV": 0.94, "emission_width_at_300_K_eV": 0.39}}, "ground_state": {"method": "r²SCAN", "program": "our DFT code", "energy_above_hull_meV_per_atom": 22, "magnetic_order": "none"}, "notes_on_the_results": {"notes": ["Charges from +2 to −2 were calculated, in a supercell of 128 atoms whose images lie 10.2 Å apart. There, at one mean-value k-point, away from Γ, VASP relaxed 17 defect structures with PBEsol, and then, with r²SCAN, the best at each charge that the defect held. A relaxation stops, often at its first step in the second functional, once it is predicted to gain under 4 meV more in the first or 8 meV in the second, and that gain is counted. One that runs out of steps may have up to 50 meV left. The size correction (after Kumagai and Oba) uses a static permittivity of 11.5 to 12.6 by axis. Of three sites it is on the one that is lowest at a charge of 0, by 0.56 and 1.19 eV in PBEsol. Its other charges were started only there, and on another site its levels may differ. Of the five sites that B has, only three were calculated.", "Aligned by the mean electrostatic potential, HSE06's valence-band top lies 0.38 eV below r²SCAN's, and its conduction-band bottom 0.10 eV above r²SCAN's, whose gap is 1.29 eV with the supercell's settings. Unless it is said below, a deep level stays put while those edges move, so its depth changes by that edge's shift.", "At a charge of 0, it has 6 B at 1.90 to 2.09 Å, where B had 6 B at 1.79 to 1.87 Å. At a charge of +1, with one unpaired electron and 39% of the atoms' spin on two B, it has 6 B at 1.90 to 2.11 Å, where B had 6 B at 1.79 to 1.87 Å.", "These energies put the crystal 22 meV per atom above its competing phases of other formulas, which is within the functional's error, so it is taken as level with them, which narrows the chemical potentials' range or fixes them.", "At a charge of +1 the defect can capture an electron from the conduction-band bottom, which frees 1.30 eV. The atoms then move, by 1.0 amu^½ Å in mass-weighted distance, and give 0.36 eV to phonons, so the emission peaks at 0.94 eV. Of that relaxation, 0.05 eV is the correction for the cell's size, mostly for the ions' polarisation beyond it. The motion and its forces are only those within the cell. By the forces that set off that motion, the phonons' mean energy is 65 meV, and so the Huang–Rhys factor is 5.5. That makes the band 0.36 eV wide at half its height in the cold, and 0.39 eV at 300 K. The two states' parabolas cross 0.62 eV up, which is the classical barrier to capture without light. Any error in HSE06's gap passes into these energies. Stiff modes rule the phonons' mean energy, so the Huang–Rhys factor is a lower bound. In our tests in GaN, this method's emission peaks were 0.15 to 0.9 eV too low.", "At a charge of +2, where it isn't stable, the last carriers may be the band's own, which only so small a cell holds near the defect. An electron that might trap itself beside it wasn't sought. Only the nearest neighbours are listed, so longer bonds may be left out."], "on_the_method": {"known_error": "This sort of defect wasn't checked systematically, but donors' levels deeper than 0.1 eV were 0.4 eV from measured ones on average, and anion vacancies' 0.6 eV; formation energies were 0.5 eV off for Schottky and Frenkel pairs, nearly all in halides, and a like calculation of neutral oxygen vacancies was 0.8 eV off."}}, "run_times": {"this_property": ["Our DFT code, r²SCAN single point (32 atoms, 45 k-points): 6 s on 4 vCPUs (AMD EPYC).", "Our DFT code, HSE06 single point with band energies (32 atoms, 75 k-points, bands at 5 k-points): 2.4 min on 16 vCPUs (AMD EPYC).", "Our DFT code, r²SCAN single point with band energies (32 atoms, 75 k-points, bands at 4 k-points): 9 s on 4 vCPUs (AMD EPYC).", "Our DFT code, r²SCAN DFPT Γ-point phonons, permittivity and Born charges with their ground state (32 atoms, 72 k-points, further k-points of its own for the field's response): 73 s on 16 vCPUs (AMD EPYC).", "pydefect, finite-size charge corrections, 15 runs: 2 to 4 s each on 4 vCPUs (AMD EPYC), summing to 45 s.", "Its runs, timed or not, include those on the perfect crystal, and any on an element, but not those behind its hull of competing phases."]}}